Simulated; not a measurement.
{"film": "amorphous InGaZnO₄ of low density (5.24 g/cm³)", "defect": "one added H", "method": "Plane-wave PAW DFT in VASP 6.6.1, with the potentials In_d, Ga_d_GW, Zn, O and H, at 450 eV, in a periodic amorphous cell of about 72 metal atoms, made self-consistent at the one k-point (¼, ¼, ¼). Each run begins with a rough one in PBEsol, which in a charged cell gives a BRMIX warning, as it starts from neutral atoms. Every run is a single point at a structure that r²SCAN relaxed in our DFT code, in a cell that a learned potential had quenched. A defect's structure is a minimum from a search about one site. It needn't be the lowest there, nor its charge the stable one. The cell has one defect for about 100 O, and a uniform background cancels any charge. Its O are matched to the perfect film's by the least movement, which also names any vacant site, and a distance from the defect is from the nearest of that site and its H. r²SCAN and LAK are meta-GGAs, and HSE06 is a screened hybrid. A quadrupole coupling, as NMR sees it, is C_Q = eQV_zz/h, where V_zz is the largest principal value in size of the electric field gradient at the nucleus, with the atoms at rest and no spin. η is that tensor's asymmetry, from 0 to 1, and near 1 the sign of C_Q means little. Q is 2.85783 for ²H, −25.58 for ¹⁷O, 772 for ¹¹⁵In, 107 for ⁷¹Ga and 122 for ⁶⁷Zn, in mb (Pyykkö, Mol. Phys. 116, 1328, 2018), the last good to 8%. The cores are frozen, so their polarisation is left out. The atoms described are any H, any hydroxyl's O, the nearest metal to any H on metal and, where electrons are trapped, the nearby metal or pair of metals whose spheres gain most s electrons in r²SCAN. Beside an H, those must also match the metals that hold the electrons in our DFT code. If that leaves no O or no metal, the most changed one is added, which is that within 4 Å whose 1s level the defect moves most, up or down. In, Ga and Zn count as bonded to O within 2.65, 2.35 and 2.5 Å, and to H within 2.45, 2.2 and 2.25, and H to O within 1.3.", "film's_making": "The film is modelled by 8 cubic, periodic and stoichiometric cells of 168 atoms, with no surface and no hydrogen of their own. A learned potential cooled each from a melt, at 10 K/ps from 1,900 to 700 K, in a swollen box that it then released, which left it less dense, with wider voids. r²SCAN relaxed the cells to zero pressure, though a cube keeps a shear stress of about 1 GPa, and aged them: it put a vacancy (neutral, and +2) or a proton at each O, or a hydride beside each metal atom, relaxed, undid that and relaxed again, and kept any form that was over 0.04 eV lower with no O–O or metal–metal bond. A wider search can still find lower ones. A sputtered or ALD film isn't made so, and its structure may differ.", "known_errors": "Against PySCF's r²SCAN with all electrons in 11 small molecules, the gradients at In, Ga and Zn were on average 10 to 12% too small with the usual potentials, and 2 to 4% with semicore ones, which free the next s and p shells. With either they were about 4% too small at O, and 3% too large at H. In four cells of amorphous InGaZnO₄, semicore potentials raised In's by 10%, Ga's by 9% and Zn's by 4%. No value here is corrected for that. In five defects' cells with the usual potentials, a cutoff of 600 eV or four k-points moved an element's in r²SCAN by under 1% on average. No larger cell was tried, and no second code has repeated a film.", "lab_check": "Against seven measured couplings of Zn, Ga and O in crystalline oxides and hydroxides, r²SCAN's median miss was 20%, which misses our bar of 15%, LAK's 20% and HSE06's 18%. r²SCAN's were 20 to 26% too small at three Ga, 43% at the one Zn, and up to 17% too large at three O. With semicore potentials, which we tried afterwards, its median miss was 18%. We found none at In or H, or in a film.", "series": "Quadrupole couplings: added H atoms in amorphous InGaZnO₄ of low density (5.24 g/cm³)", "cell": {"name": "cell 3, site 140", "atoms_with_no_defect": "In24 Ga24 Zn24 O96", "side_Å": 13.47, "film's_density_g/cm³": 5.24}, "charge": "−1", "hydrogen_is": "H on metal", "atoms_within_4_Å_of_the_defect_or_described_below,_by_their_numbers_in_this_cell,_xyz_in_Å": "H 168: 0.00 0.00 0.00; Zn 55: -0.63 1.16 -1.12; Zn 49: 1.20 -1.22 0.50; O 118: 0.88 -2.60 -0.86; O 105: 2.80 -0.15 0.82; O 102: 1.76 1.71 -1.60; O 135: -2.63 0.95 -1.11; O 140: 0.55 -0.51 2.95; O 121: -0.29 0.58 -2.98; O 129: -0.53 3.13 -1.17; Zn 70: 2.30 0.54 2.55; Ga 41: 0.96 -2.27 -2.68; In 14: 3.46 1.33 -0.44; O 160: 1.88 -2.67 1.84; Ga 37: 1.61 0.86 -3.28; O 119: 2.11 -0.93 -3.17", "about_this_form": ["This form came from a search for H on metal, which usually isn't the lowest at this charge: in r²SCAN a hydroxyl beside a metal–metal bond is often lower.", "The film doesn't go back once this defect is undone, so its changes include a lasting rearrangement."], "nuclei": [{"nucleus": "²H of atom 168", "is": "an H on metal", "neighbours_(and_how_many_O_each_metal_has)": "Zn at 1.73 Å (3 O), Zn at 1.78 Å (3 O); nearest O at 2.88 and 2.93 Å", "C_Q_MHz": {"r²SCAN": 0.062, "LAK": 0.064, "HSE06": 0.066}, "η": {"r²SCAN": 0.08, "LAK": 0.08, "HSE06": 0.08}}, {"nucleus": "¹⁷O of atom 121", "is": "the most changed O within 4 Å", "neighbours_(and_how_many_O_each_metal_has)": "Ga at 1.80 Å (4 O), Ga at 1.94 Å (5 O), Zn at 1.99 Å (3 O)", "from_the_defect_Å": 3.05, "in_the_perfect_film": "Ga at 1.82 Å (4 O), Zn at 1.87 Å (3 O), Ga at 1.98 Å (5 O)", "moved_from_there_Å": 0.19, "in_the_perfect_film_in_r²SCAN": {"C_Q_MHz": 4.69, "η": 0.61}, "C_Q_MHz": {"r²SCAN": 4.74, "LAK": 4.34, "HSE06": 4.92}, "η": {"r²SCAN": 0.91, "LAK": 0.96, "HSE06": 0.91}}, {"nucleus": "⁶⁷Zn of atom 55", "is": "the nearest metal to an H on metal", "neighbours": "O at 1.98, 1.99 and 2.01 Å; H at 1.73 Å; nearest metal Ga at 3.13 Å", "from_the_defect_Å": 1.73, "in_the_perfect_film": "O at 1.85, 1.87 and 1.91 Å; nearest metal Ga at 3.15 Å", "moved_from_there_Å": 0.86, "in_the_perfect_film_in_r²SCAN": {"C_Q_MHz": 53.8, "η": 0.32}, "C_Q_MHz": {"r²SCAN": -8.6, "LAK": -8.6, "HSE06": -9.2}, "η": {"r²SCAN": 0.24, "LAK": 0.21, "HSE06": 0.22}}], "other_atoms_within_4_Å": {"columns": "the atom (and its neighbours), its distance from the defect in Å, C_Q in MHz in the perfect film in r²SCAN, the same here in r²SCAN, LAK and HSE06, and η here in r²SCAN", "rows": ["Zn 49 (3 O and 1 H, was 4 O) 1.78 42.4 26.6 27.0 27.2 0.42", "O 118 (GaZn3) 2.88 4.13 3.38 3.15 3.47 0.60", "O 105 (InZn2) 2.93 4.42 3.44 3.10 3.63 0.65", "O 102 (In2Ga) 2.93 4.74 4.82 4.64 4.99 0.50", "O 135 (InGaZn) 3.01 4.69 5.36 4.89 5.59 0.24", "O 140 (Ga2Zn) 3.05 3.98 3.81 3.59 3.92 0.66", "O 129 (In2Zn) 3.38 4.84 5.40 4.81 5.69 0.38", "Zn 70 (4 O) 3.47 25.7 27.5 28.0 28.4 0.95", "Ga 41 (4 O) 3.65 10.3 10.1 10.1 10.3 0.22", "In 14 (5 O) 3.73 207 219 215 233 0.21", "O 160 (GaZn2) 3.74 -3.62 4.48 4.20 4.61 0.39", "Ga 37 (5 O) 3.75 -10.2 -5.3 -5.4 -5.5 0.55", "O 119 (Ga2Zn) 3.92 3.85 4.12 3.74 4.37 0.54"]}, "run_times": ["r²SCAN ground state, with core levels and field gradients, in VASP, 2 runs (168 to 169 atoms): 681 to 925 s each on 16 vCPUs (AMD EPYC, Intel Xeon).", "LAK ground state, with core levels and field gradients, in VASP (169 atoms): 1,004 s on 16 vCPUs (AMD EPYC).", "HSE06 ground state, with core levels and field gradients, in VASP (169 atoms): 4,352 s on 16 vCPUs (AMD EPYC)."]}